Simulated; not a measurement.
{"series": "Core levels after adsorption of oxidants on amorphous SiO₂ with 4.1 OH per nm²", "what_changes": "the oxidant", "about": "These values are gathered from the members' own records, and the series may have further members that aren't given here. A pair of members is compared in the methods that have both. The methods disagree on it if two put it in opposite orders, each by more than any stated margin, and it's otherwise too close to tell if one is within that margin. Signs are counted likewise. A percentage is null where the mean size is within the margin. Agreement between methods doesn't show that they're right.", "quantities": [{"quantity": "O 1s binding energy from the clean face's vacuum level, in eV", "methods_and_checks": ["Plane-wave PAW DFT in VASP 6.6.1, as the difference of total energies with and without a core hole, corrected on a surface for the hole's periodic images. Each functional takes the same structure, which r²SCAN+rVV10 in our DFT code relaxed, mostly from a learned potential's proposal. Each element's binding energies are tied to one measured line, so the functionals' agreement on their size shows little, and it's their changes between members that test them. The runs have a frozen core, and on our test molecules r²SCAN's 2p shifts of Al, Si, P and S were on average 6 to 7% larger than all-electron PySCF's, by up to 0.6 eV, and some metals' were off by as large a share or more. A small shift whose initial- and final-state parts nearly cancel can be off by a larger one. A member with unlike atoms of an element gives the sort that its note names. Unless the quantity names an element, that atom can be of another element from one member to the next, as the one that binds comes first. Outside metals each face has its own zero, its vacuum level, so a change of binding energy between faces includes that of their potentials, and spectra wouldn't show it as it stands. Members can differ in their site and coverage, and their own records have the known errors."], "members": [{"member": "H2O", "note": "1s of O in H2O (which has no bond to the surface), bonded to 2 H; its sort is unchecked against measurements", "r²SCAN": 539.18, "HSE06": 539.17, "PBEsol": 539.09}, {"member": "H2O2", "note": "1s of O in H2O2 (which has no bond to the surface), bonded to H and O; its own record has a doubt; its sort is unchecked against measurements. Its energy was slow to settle, probably as electrons drifted into a level that the hole pulls down, so every functional's value may include some or all of that transfer.", "HSE06": 540.11, "PBEsol": 539.99}]}, {"quantity": "shift of the named atom's line from the free molecule's, in eV", "methods_and_checks": ["Plane-wave PAW DFT in VASP 6.6.1, as the difference of total energies with and without a core hole, corrected on a surface for the hole's periodic images. Each functional takes the same structure, which r²SCAN+rVV10 in our DFT code relaxed, mostly from a learned potential's proposal. Each element's binding energies are tied to one measured line, so the functionals' agreement on their size shows little, and it's their changes between members that test them. The runs have a frozen core, and on our test molecules r²SCAN's 2p shifts of Al, Si, P and S were on average 6 to 7% larger than all-electron PySCF's, by up to 0.6 eV, and some metals' were off by as large a share or more. A small shift whose initial- and final-state parts nearly cancel can be off by a larger one. A member with unlike atoms of an element gives the sort that its note names. Unless the quantity names an element, that atom can be of another element from one member to the next, as the one that binds comes first. Outside metals each face has its own zero, its vacuum level, so a change of binding energy between faces includes that of their potentials, and spectra wouldn't show it as it stands. Members can differ in their site and coverage, and their own records have the known errors."], "members": [{"member": "H2O", "note": "1s of O in H2O (which has no bond to the surface), bonded to 2 H; counted from free H2O's O bonded to 2 H; its sort is unchecked against measurements", "r²SCAN": -0.72, "HSE06": -0.73, "PBEsol": -0.81}, {"member": "H2O2", "note": "1s of O in H2O2 (which has no bond to the surface), bonded to H and O; counted from free H2O2's O bonded to H and O; its own record has a doubt; its sort is unchecked against measurements. Its energy was slow to settle, probably as electrons drifted into a level that the hole pulls down, so every functional's value may include some or all of that transfer.", "HSE06": -0.78, "PBEsol": -0.98}]}]}